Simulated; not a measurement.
{"formula": "La4Cu2ZnMoO12", "space_group": "C2/m", "property": "effective masses", "method": {"name": "r²SCAN without spin–orbit coupling or phonons, as the bare bands' conductivity masses, averaged over each edge's carriers at 300 K", "program": "The DFT code and BoltzTraP2 26.3.1"}, "notes": ["A carrier's mass is the harmonic mean over directions.", "The distance to the next band is the least at one k-point, among the states within 0.1 eV of the edge.", "The moments are held in their order, which a real crystal may have lost at 300 K. Another order, even of nearly the same energy, can halve or double a heavy mass.", "Values are capped at 50 mₑ. A heavier mass is only rough, and the interpolation's noise can make it far too light.", "The calculated cell is nearly 2 copies of a smaller one. That folds the bands, so the next band can be the same one, brought from another wavevector.", "The remaining notes are on the crystal's structure and ground state.", "r²SCAN can choose the wrong magnetic order, or give one to a crystal that really has none."], "caution": "Some of these results are doubtful; see the notes after them.", "values": {"electron_mass_mₑ": "over 50", "electron_masses_by_direction_mₑ": {"along b": 41, "at 5° from [101]": 42, "at 9° from [10−1]": "over 50"}, "electron_density_of_states_mass_mₑ": 16, "effective_density_of_conduction_states_at_300_K_per_cm3": 1.6e+21, "distance_to_the_next_conduction_band_of_its_spin_eV": 0.01, "hole_mass_mₑ": 10, "hole_masses_by_direction_mₑ": {"at 5° from the normal to the ab plane": 5.4, "at 5° from a": 12, "along b": 37}, "hole_density_of_states_mass_mₑ": 9.5, "effective_density_of_valence_states_at_300_K_per_cm3": 7.3e+20, "distance_to_the_next_valence_band_of_its_spin_eV": 0.0}, "structure": {"cell": {"a": 13.825, "b": 7.959, "c": 12.919, "beta": 122.32}, "sites": [["La", "2a", 0, 0, 0], ["La", "2b", 0, 0.5, 0], ["La", "4e", 0.25, 0.25, 0], ["La", "4h", 0, 0.2407, 0.5], ["La", "4i", 0.2451, 0, 0.4969], ["Cu", "8j", 0.1986, 0.2146, 0.2506], ["Zn", "4i", 0.0226, 0, 0.7526], ["Mo", "4i", 0.4628, 0, 0.2531], ["O", "4i", 0.0369, 0, 0.4133], ["O", "4i", 0.1279, 0, 0.9175], ["O", "4i", 0.131, 0, 0.2522], ["O", "4i", 0.3721, 0, 0.0769], ["O", "4i", 0.4085, 0, 0.7494], ["O", "4i", 0.4534, 0, 0.5738], ["O", "8j", 0.1006, 0.2984, 0.749], ["O", "8j", 0.1267, 0.2516, 0.0852], ["O", "8j", 0.2073, 0.2464, 0.584]], "relaxed_in": "r²SCAN", "starting_structure": "a calculated one from the Materials Project"}, "ground_state": {"method": "r²SCAN", "program": "dft", "energy_above_hull_meV_per_atom": 23, "magnetic_order": "antiferromagnetic"}, "notes_on_the_results": {"notes": ["Electrons: 40.9 mₑ along b, 42.0 at 5° from [101] and 89 at 9° from [10−1], with a harmonic mean of 50. Their density-of-states mass, with all bands and valleys, is 15.9 mₑ. At the edge's own wavevector, the next band of its spin lies 0.08 eV higher. Among the states within 0.1 eV of the edge, that vertical distance falls to about 0.01 eV.", "The gap of these bands, 1.34 eV, is well under HSE06's, 3.40, but HSE06 can overstate the gaps of such compounds, so either may be the nearer.", "The remaining notes are on the crystal's structure and ground state.", "The crystal's relaxation began in space group P-1 with 40 atoms in the primitive cell, and ended within 0.03 Å of the higher symmetry of space group C2/m.", "Without a U, the gap in r²SCAN of a compound with moments on an open d shell can be several times too narrow."], "on_the_method": {"known_error": "We have no test on magnets or on bands as narrow as its electrons' and holes', whose masses depend strongly on the functional, and whose real carriers often hop as small polarons."}}, "run_times": {"this_property": ["r²SCAN single point with band energies, 8 runs (40 atoms, 75 k-points, spin-polarised): from 84 s (bands at 2 k-points) to 7.1 min (bands at 160 k-points) on 16 vCPUs, summing to 40 min.", "BoltzTraP2, band interpolation and Boltzmann transport (40 atoms, 20 bands, 319 irreducible k-points): 5 s on 4 vCPUs (AMD EPYC).", "Together these used 11 vCPU-hours."]}}